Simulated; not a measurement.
{"formula": "MgPtZn", "space_group": "Imma", "property": "relaxed structure and formation energy", "method": {"name": "r²SCAN", "program": "our DFT code", "known_error": "On alloys and other crystals with few anions or none in our tests, it missed measured formation enthalpies by 0.05 eV per atom and volumes by 1.5% on average. Its competing phases and elements may have used any of our builds. Put on one zero, their energies agreed within 0.13 meV per atom in nine of ten, but about one magnetic run in fifty ended in another state."}, "notes": ["A learned potential took the relaxation's first steps, and DFT finished it. No distortion of lower symmetry was looked for, except any that an order of spins or orbitals brings, so the crystal may be unstable against one.", "The values with spin–orbit coupling rest on a further run, with no atom moved. All the others leave it out. In our tests on six compounds, our DFT code and VASP differed by 0.01 eV per atom on average in the coupling's effect on the formation energy.", "The hull is built from a list of measured and predicted phases of these elements, in the same method. Most of those were relaxed by a learned potential and then loosely by DFT, which in a few left the potential's cell as it was.", "In our tests the cohesive energies of 22 transition metals missed by 0.4 eV per atom on average, and a compound carries its elements' errors in proportion.", "The states at the Fermi level are averaged over about 0.1 eV.", "The formation energy is relative to hcp Mg, fcc Pt and hcp Zn."], "caution": "Some of these results are doubtful; see the notes after them.", "values": {"formation_energy_eV_per_atom": -0.683, "energy_above_hull_meV_per_atom": 0, "cohesive_energy_eV_per_atom": 3.64, "band_gap_eV": 0.0, "states_at_fermi_level_per_eV_per_atom": 0.29, "unenhanced_sommerfeld_coefficient_mJ_per_K2_per_mol_of_atoms": 0.69, "density_g_per_cm3": 9.81, "volume_Å3_per_atom": 16.06, "magnetic_order": "none", "formation_energy_with_spin_orbit_eV_per_atom": -0.664, "band_gap_with_spin_orbit_eV": 0.0, "states_at_fermi_level_with_spin_orbit_per_eV_per_atom": 0.31, "dimensions_of_bonding": 3, "is_polar": false, "nearest_neighbours_Å": {"Zn–Zn": 2.48, "Pt–Zn": 2.56, "Mg–Pt": 2.92}, "neighbours": {"Mg": "6 Pt (2 at 2.92 and 4 at 2.99 Å), 4 Mg (2 at 2.97 and 2 at 3.35 Å) and 6 Zn (2 at 2.98 and 4 at 3.13 Å)", "Pt": "4 Zn at 2.56 Å, 2 Pt at 2.76 Å and 6 Mg (2 at 2.92 and 4 at 2.99 Å) [icosahedron]", "Zn": "2 Zn at 2.48 Å, 4 Pt at 2.56 Å and 6 Mg (2 at 2.98 and 4 at 3.13 Å) [icosahedron]"}, "lowest_mixture_of_other_formulas": [{"formula": "Mg2Pt2Zn", "space_group": "Immm", "share_of_atoms": 0.667, "formation_energy_eV_per_atom": -0.775, "structure_is_from": "Alexandria"}, {"formula": "Mg2PtZn3", "space_group": "R-3m", "share_of_atoms": 0.2, "formation_energy_eV_per_atom": -0.485, "structure_is_from": "Alexandria"}, {"formula": "PtZn3", "space_group": "I4/mmm", "share_of_atoms": 0.133, "formation_energy_eV_per_atom": -0.441, "structure_is_from": "the Materials Project"}], "energy_above_that_mixture_meV_per_atom": -11}, "structure": {"cell": {"a": 4.965, "b": 5.516, "c": 7.039}, "sites": [["Mg", "4e", 0, 0.25, 0.6345], ["Pt", "4a", 0, 0, 0], ["Zn", "4c", 0.25, 0.25, 0.25]], "relaxed_in": "r²SCAN", "before_relaxation": {"source": "a guess, made by putting other elements into another crystal's structure, and relaxing or resizing it with learned potentials", "space_group": "Imma", "cell": {"a": 4.971, "b": 5.502, "c": 7.043}, "sites": [["Mg", "4e", 0, 0.25, 0.6345], ["Pt", "4a", 0, 0, 0], ["Zn", "4c", 0.25, 0.25, 0.25]]}}, "notes_on_the_results": {"notes": ["Learned potentials relaxed some other structures of this formula and put them higher, and DFT didn't calculate them, so one may still be lower. The nearest is in space group P-62m, and is estimated to lie about 20 meV per atom higher.", "The relaxed crystal is itself among the listed phases, one built by analogy with a form of MgCoZn.", "No lower state came from starting with parallel spins.", "Its electrons could fill whole bands, but these overlap the next by at least 1.34 eV."]}, "run_times": {"relaxation_and_ground_state": ["The learned potential PET-MAD, first guess at the structure, which DFT may not use (6 atoms): 15 s on 4 vCPUs (AMD EPYC).", "Our DFT code, r²SCAN single point, 5 runs (6 atoms): from 7 s (7×7×7 k-mesh, light settings) to 15 s (10×10×10 k-mesh) on 4 vCPUs (AMD EPYC), summing to 53 s.", "Our DFT code, r²SCAN relaxation (6 atoms, 432 k-points, 5 steps): 18 s on 4 vCPUs (AMD EPYC).", "Our DFT code, r²SCAN relaxation (6 atoms, 10×10×10 k-mesh, 3 steps): 13 s on 16 vCPUs (AMD EPYC).", "Our DFT code, r²SCAN single point with band energies (6 atoms, 8×8×8 k-mesh, bands at 371 k-points): 5 s on 16 vCPUs (AMD EPYC).", "Our DFT code, r²SCAN single point with density of states (6 atoms, 192 k-points, 1,536-point k-mesh for the density of states): 12 s on 4 vCPUs (AMD EPYC).", "Our DFT code, r²SCAN+SOC single point with density of states (6 atoms, 192 k-points, 1,536-point k-mesh for the density of states): 16 s on 16 vCPUs (AMD EPYC).", "Together these used 16 vCPU-minutes."]}}